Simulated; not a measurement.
{"formula": "Al2GeSe", "space_group": "I-42d", "property": "point defect", "of": {"defect": "Mg on Al's site"}, "method": {"name": "HSE06 supercell at one k-point, with the atoms held where r²SCAN left them after a search in PBEsol, and corrected for its size", "program": "VASP 6.6.1, with our DFT code for the band gap and the permittivities, and pydefect 0.10.1 for the correction", "known_error": "Only two deep acceptors' levels were checked, which were 0.06 and 0.13 eV deeper than measured; it binds localised holes less deeply than our study in r²SCAN, by up to 2 eV in the widest gaps."}, "notes": ["Charges from +1 to −1 were calculated, in a supercell of 48 atoms whose images lie 10.7 Å apart. There, at one mean-value k-point, away from Γ, VASP relaxed nine defect structures with PBEsol, and then, with r²SCAN, the best at each charge that the defect held. A relaxation stops, often at its first step in the second functional, once it is predicted to gain under 4 meV more in the first or 8 meV in the second, and that gain is counted. One that runs out of steps may have up to 50 meV left. The size correction (after Kumagai and Oba) uses a static permittivity of 12.1 to 12.4 by axis.", "This Mg has no valence electron left to give once the defect's charge is −1, so at +1 the further holes are on the host's atoms. Only the nearest neighbours are listed, so longer bonds may be left out.", "The remaining notes are on the crystal's structure and ground state.", "The gap in r²SCAN is typically 20 to 30% too narrow, by our tests."], "caution": "Some of these results are doubtful; see the notes after them.", "values": {"host_band_gap_eV": 1.81, "stable_charges": [1, 0, -1], "transition_levels": [{"charges": "+1/0", "above_valence_band_eV": 0.34, "below_conduction_band_eV": 1.47}, {"charges": "0/-1", "above_valence_band_eV": 0.73, "below_conduction_band_eV": 1.08}]}, "structure": {"cell": {"a": 5.723, "c": 11.576}, "sites": [["Al", "8d", 0.2317, 0.25, 0.125], ["Ge", "4a", 0, 0, 0], ["Se", "4b", 0, 0, 0.5]], "relaxed_in": "r²SCAN", "starting_structure": "a calculated one from the Alexandria database"}, "ground_state": {"method": "r²SCAN", "program": "our DFT code", "energy_above_hull_meV_per_atom": 13, "magnetic_order": "none"}, "notes_on_the_results": {"notes": ["VASP then ran HSE06 on four of the defect's structures and on the perfect cell, with the atoms held. Those are the states that were stable in r²SCAN or might become so, and the hybrid hasn't tested any other charge. The valence-band top is the perfect cell's highest level, moved by r²SCAN's step from its k-point to the true top, and the gap of 1.8 eV is HSE06's by our DFT code.", "As the Fermi level rises through the gap, the defect's charge goes from +1 to 0, then −1. (+1/0) lies 0.34 eV above the valence-band top and 1.47 eV below the conduction-band bottom. (0/−1) lies 0.73 eV above the valence-band top and 1.08 eV below the conduction-band bottom.", "Counting from the valence-band top, the study from r²SCAN's energies, in the same gap, has (+1/0) unsettled at 0.27 eV; (0/−1) at 0.75 eV. That study's energy at a charge of 0 isn't plain r²SCAN's, whose self-interaction tends to spread a carrier. The trapped hole's energy is taken from its orbital, as calculated in the same structure without that carrier.", "At a charge of −1, it has 2 Ge at 2.53 Å and 2 Se at 2.62 Å, where Al had 2 Ge at 2.43 Å and 2 Se at 2.55 Å. At a charge of 0, with one unpaired electron and 61% of the atoms' spin on two Ge, it has 2 Ge at 2.57 to 2.66 Å and 2 Se at 2.60 Å, where Al had 2 Ge at 2.43 Å and 2 Se at 2.55 Å. At a charge of +1, it has 2 Ge at 2.53 to 2.94 Å and 2 Se at 2.59 to 2.67 Å, where Al had 2 Ge at 2.43 Å and 2 Se at 2.55 Å.", "With self-interaction taken out, the study in r²SCAN traps a hole 0.75 eV from the valence-band top, at a charge of 0. Methods can differ by half an eV or more on such a carrier, even on one structure."]}, "run_times": {"this_property": ["Our DFT code, r²SCAN single point (8 atoms, 75 k-points): 6 s on 4 vCPUs (AMD EPYC).", "Our DFT code, HSE06 single point with band energies (8 atoms, 75 k-points, bands at 6 k-points): 67 s on 16 vCPUs (AMD EPYC).", "Our DFT code, r²SCAN single point with band energies (8 atoms, 5×5×5 k-mesh, bands at 4 k-points): 7 s on 4 vCPUs (AMD EPYC).", "Our DFT code, r²SCAN DFPT Γ-point phonons, permittivity and Born charges with their ground state (8 atoms, 75 k-points, further k-points of its own for the field's response): 32 s on 16 vCPUs (AMD EPYC).", "pydefect, finite-size charge corrections, 14 runs: 2 to 3 s each on 4 vCPUs, summing to 30 s.", "Its runs, timed or not, include those on the perfect crystal, and the semilocal search for the defect's structures."]}}